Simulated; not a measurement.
{"formula": "Sc2Ir4AlSi3", "space_group": "P-4m2", "property": "Bader charges", "method": {"name": "r²SCAN, with Bader's analysis of the density", "program": "our DFT code", "known_error": "In our tests on over 100 crystals, our DFT code's and VASP's mean charges of an element differed by 0.01 e in the median, and by about 0.3 e at most, in perchlorates, where our DFT code's match a calculation with all the electrons."}, "notes": ["Sites are numbered by element in the order of the structure's list, and are given only where an element's atoms differ by 0.05 e or more.", "A Bader charge is not an oxidation state: in a salt it's usually smaller, and in an alloy it also counts how the atoms share the space.", "Our own script averages the atoms' charges, and gives any maximum of the density on a bond between two like atoms of a non-metal or metalloid to those atoms.", "Electrons between the atoms, as in an electride, count as an atom's unless the density has a maximum there.", "The values leave out spin–orbit coupling."], "values": {"mean_charges_e": {"Sc": 1.71, "Ir": -2.32, "Al": 2.09, "Si": 1.25}, "charges_of_unlike_sites_e": {"Ir1": -1.65, "Ir2": -1.67, "Ir3": -2.97, "Si1": 0.86, "Si2": 1.45}, "mean_basin_volumes_Å3": {"Sc": 11.2, "Ir": 25.5, "Al": 5.4, "Si": 10.1}}, "structure": {"cell": {"a": 3.999, "c": 10.011}, "sites": [["Sc", "2g", 0, 0.5, 0.2447], ["Ir", "1a", 0, 0, 0], ["Ir", "1b", 0.5, 0.5, 0], ["Ir", "2g", 0, 0.5, 0.6404], ["Al", "1c", 0.5, 0.5, 0.5], ["Si", "1d", 0, 0, 0.5], ["Si", "2g", 0, 0.5, 0.8704]], "relaxed_in": "r²SCAN", "starting_structure": "a calculated one from the Alexandria database"}, "ground_state": {"method": "r²SCAN", "program": "our DFT code", "energy_above_hull_meV_per_atom": 84, "magnetic_order": "none"}, "run_times": {"this_property": ["Our DFT code, r²SCAN single point with Bader charges (10 atoms, 588 k-points): 56 s on 4 vCPUs (AMD EPYC)."]}}